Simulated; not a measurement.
{"formula": "AcCdPO", "space_group": "P4/nmm", "property": "refractive index and optical absorption", "method": {"name": "r²SCAN by independent particles, moved to HSE06's gap, without excitons, local fields, phonons or spin–orbit coupling", "program": "dft", "known_error": "In our tests on 54 crystals with direct gaps over 1.2 eV, it missed the refractive index measured below the gap by 3% on average, while Abbe numbers were about a quarter too high, and absorption near the edge was often only half the measured."}, "notes": ["The onsets share the error of HSE06's gap. In our tests on 150 semiconductors to which it gave 1 to 4 eV, HSE06 missed the measured gap by 0.3 eV on average, and was up to about 1 eV too narrow in ionic ones.", "The remaining notes are on the crystal's structure and ground state.", "The gap in r²SCAN is typically 20 to 30% too narrow, by our tests."], "caution": "Some of these results are doubtful; see the notes after them.", "structure": {"origin_choice": 2, "cell": {"a": 4.264, "c": 9.367}, "sites": [["Ac", "2c", 0.25, 0.25, 0.3653], ["Cd", "2a", 0.75, 0.25, 0], ["P", "2c", 0.25, 0.25, 0.8241], ["O", "2b", 0.75, 0.25, 0.5]], "relaxed_in": "r²SCAN", "starting_structure": "a calculated one from the Alexandria database"}, "values": {"refractive_index_at_long_wavelengths": 2.82, "electronic_permittivity": 7.93, "refractive_index_at_589_nm": 3.21, "refractive_index_at_589_nm_by_polarisation": {"across c": 3.31, "along c": 3.0}, "birefringence_at_long_wavelengths": 0.116, "birefringence_at_589_nm": 0.308, "abbe_number": null, "onset_of_direct_absorption_at_1_per_μm_eV": 2.14, "onset_above_band_gap_eV": 0.14, "onset_of_direct_absorption_at_10_per_μm_eV": 2.87, "direct_absorption_at_589_nm_per_μm": 0.47, "efficiency_of_an_ideal_solar_cell_0.5_μm_thick_by_direct_absorption_percent": 17.9}, "ground_state": {"method": "r²SCAN", "program": "dft", "energy_above_hull_meV_per_atom": 0, "magnetic_order": "none"}, "notes_on_the_results": {"notes": ["Every transition is moved up by 0.37 eV, which makes the least direct gap 2.00 eV, as in HSE06. That is also its band gap.", "The transition across r²SCAN's least direct gap, at Γ, is forbidden or nearly so: its Kane energy 2|p|²/m is under 0.01 eV. The first transition at that point whose mean Kane energy is 1 eV or more lies 0.10 eV higher.", "Some polarisation reaches 1 per μm at 2.12 eV, and at 2.52 eV all of them do, a spread of 0.41 eV. By axis, it is first reached at 2.12 eV across c and 2.52 eV along c.", "Up to 9 eV, the mean ε₂, smoothed by 0.1 eV, has peaks of 18 at 4.1 eV and 14 at 5.1 eV.", "Light of 589 nm lies above the direct gap, so the index there is the real part of a complex one, which we haven't tested and which can change fast with the wavelength. The mean index rises by 0.3170 from 656 to 486 nm, for an Abbe number of 7.0, which doesn't count, since the crystal absorbs at or near those wavelengths.", "Sunlight (AM1.5G) offers 14.6 mA/cm² above the band gap of 2.00 eV, of which a film 500 nm thick on a mirror, with no reflection at its front, absorbs 11.5. With only the radiative loss of a perfect absorber with that gap, a film's efficiency would be 17.9%.", "Spin–orbit coupling, which is left out, narrows the least direct gap by 0.08 eV, and may move the onsets by as much."]}, "run_times": {"this_property": ["HSE06 single point (8 atoms, 64 k-points): 16 s on 16 vCPUs (AMD EPYC).", "r²SCAN single point with independent-particle optics, 2 runs (8 atoms, 100 k-points): 12 s (1 k-point for the optics, 38 empty bands) and 2.9 min (57 empty bands, k·p interpolation between the k-points) on 4 vCPUs (Intel Xeon).", "Together these used 17 vCPU-minutes."]}}